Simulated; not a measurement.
{"formula": "AgHg2BS4", "space_group": "Pmn2_1", "property": "relaxed structure and formation energy", "method": {"name": "r²SCAN", "program": "dft", "known_error": "On compounds other than oxides and halides in our tests, it missed measured formation enthalpies by 0.06 eV per atom and volumes by 1.6% on average. Its competing phases and elements may have used any of our builds. Put on one zero, their energies agreed within 0.13 meV per atom in nine of ten, but about one magnetic run in fifty ended in another state."}, "notes": ["A learned potential took the relaxation's first steps, and DFT finished it. No distortion of lower symmetry was looked for, except any that an order of spins or orbitals brings, so the crystal may be unstable against one.", "The values with spin–orbit coupling rest on a further run, with no atom moved. All the others leave it out.", "The hull is built from a list of measured and predicted phases of these elements, in the same method. Most of those were relaxed by a learned potential and then loosely by DFT, which in a few left the potential's cell as it was.", "In our tests the cohesive energies of 22 transition metals missed by 0.4 eV per atom on average, and a compound carries its elements' errors in proportion.", "A label such as S1 counts that element's sites, in the structure's order.", "Our list of phases has no other structure of this formula, so none was compared.", "r²SCAN puts Cu's and Ag's filled d levels too high, so such a compound's gap is typically 0.6 to 1.1 eV too narrow, and can close."], "values": {"formation_energy_eV_per_atom": -0.277, "energy_above_hull_meV_per_atom": 29, "cohesive_energy_eV_per_atom": 3.0, "band_gap_eV": 0.99, "gap_is_direct": true, "least_direct_gap_eV": 0.99, "density_g_per_cm3": 6.46, "volume_Å3_per_atom": 20.82, "magnetic_order": "none", "formation_energy_with_spin_orbit_eV_per_atom": -0.284, "band_gap_with_spin_orbit_eV": 0.97, "least_direct_gap_with_spin_orbit_eV": 0.97, "dimensions_of_bonding": 3, "is_polar": true, "nearest_neighbours_Å": {"B–S": 1.94, "Hg–S": 2.52, "Ag–S": 2.57}, "neighbours": {"Ag": "4 S (2 at 2.57 and 2 at 2.60 Å) [AgS₄ tetrahedron, angles 106 to 121°]", "Hg": "4 S at 2.52 to 2.63 Å [HgS₄ tetrahedron, angles 101 to 119°]", "B": "4 S at 1.94 Å", "S1": "1 B at 1.94 Å, 2 Hg at 2.54 Å and 1 Ag at 2.57 Å", "S2": "1 B at 1.94 Å, 1 Ag at 2.57 Å and 2 Hg at 2.58 Å", "S3": "1 B at 1.94 Å, 2 Hg at 2.52 and 2.63 Å and 1 Ag at 2.60 Å"}, "shortest_distances_of_other_pairs_Å": {"Ag–Hg": 3.58, "Hg–Hg": 3.79}, "lowest_mixture_of_other_formulas": [{"formula": "HgS", "space_group": "P3_221", "share_of_atoms": 0.5, "formation_energy_eV_per_atom": -0.24, "structure_is_from": "the Materials Project"}, {"formula": "AgBS2", "space_group": "R3c", "share_of_atoms": 0.5, "formation_energy_eV_per_atom": -0.371, "structure_is_by_analogy": true}], "energy_above_that_mixture_meV_per_atom": 29}, "structure": {"cell": {"a": 7.796, "b": 6.621, "c": 6.456}, "sites": [["Ag", "2a", 0, 0.148, 0], ["Hg", "4b", 0.2432, 0.2992, 0.4694], ["B", "2a", 0, 0.8108, 0.4944], ["S", "2a", 0, 0.0816, 0.6084], ["S", "2a", 0, 0.8099, 0.1947], ["S", "4b", 0.2088, 0.6784, 0.5848]], "relaxed_in": "r²SCAN", "before_relaxation": {"source": "a calculated one from the Alexandria database", "space_group": "Pmn2_1", "cell": {"a": 7.856, "b": 6.708, "c": 6.513}, "sites": [["Ag", "2a", 0, 0.1417, 0], ["Hg", "4b", 0.2428, 0.3058, 0.4749], ["B", "2a", 0, 0.8125, 0.496], ["S", "2a", 0, 0.0809, 0.6088], ["S", "2a", 0, 0.8106, 0.1982], ["S", "4b", 0.2085, 0.683, 0.5864]]}}, "notes_on_the_results": {"notes": ["Through its 4 S, Ag shares corners with 8 Hg and 4 B. Through its 4 S, Hg shares corners with 4 Ag, 4 Hg (Hg–S–Hg 96 to 109°) and 4 B. Through its 4 S, B shares corners with 4 Ag and 8 Hg.", "The formation energy is relative to fcc Ag, solid Hg, α-rhombohedral B and orthorhombic S₈.", "No moments survive from a start with parallel spins.", "The band gap is direct, at Γ. The valence bands are as high at a point near k = (0.14, 0, 0), to within 0.01 eV. Here k is in the reciprocal axes of the conventional cell."]}, "run_times": {"relaxation_and_ground_state": ["The learned potential PET-MAD, first guess at the structure, which DFT may not use (16 atoms): 9 s on 4 vCPUs (Intel Xeon).", "r²SCAN single point, 4 runs (16 atoms): from 14 s (36 k-points) to 37 s (36 k-points, spin-polarised) on 4 vCPUs, summing to 1.8 min.", "r²SCAN relaxation (16 atoms, 72 k-points, 5 steps): 45 s on 4 vCPUs (Intel Xeon 6975P-C).", "r²SCAN single point with band energies, 3 runs (16 atoms, 72 k-points): from 17 s (bands at 8 k-points) to 54 s (bands at 92 k-points) on 4 vCPUs, summing to 91 s.", "r²SCAN+SOC single point with band energies (16 atoms, 36 k-points, bands at 13 k-points): 57 s on 4 vCPUs (AMD EPYC 9R45).", "Together these used 21 vCPU-minutes."]}}